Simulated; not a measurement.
{"material": "amorphous Al₀.₇Lu₀.₃O₀.₉₁N₀.₃₉ on GaN", "family": "amorphous insulators on GaN and silicon carbide", "design": {"channel": "GaN", "host": "Al", "guest": "Lu", "share": 0.3, "nitrogen": 0.3}, "what": "one periodic stack of amorphous Al₀.₇Lu₀.₃O₀.₉₁N₀.₃₉ and GaN(0001), with two interfaces", "formula": "Al37Ga120Lu16H18N143O54", "method": "Quenched from the melt with the learned potential PET-MAD, and partly relaxed in r²SCAN with the channel's inner planes held. The barriers use this stack's line-up, HSE06 edges for the channel, and dielectric-dependent PBE0 edges for the vibrating glass. The channel is two mirrored halves, whose backs are capped with hydrogen and face each other across a gap.", "check_against_measurements": {"summary": "Barriers for holes were compared with 18 photoemission values from three groups, mostly of simple oxides on GaN. A change of insulator within one group's values was 0.63 eV off, against 1.03 eV for predicting no change, but among the metal oxides alone it was hardly better than predicting no change. Barriers for electrons failed the same check (1.6 eV off, no better than no change), and oxynitrides, the interface's own dipole and the other properties are unchecked.", "properties": {"barrier for holes": {"bar": "missed, with an error in a change of 0.63 eV, where 0.5 was allowed and predicting no change gives 1.03", "least_change_taken_as_resolved": "0.65 eV"}}, "failed": {"barrier for electrons": "an error in a change of 1.63 eV, against a bar of 0.50 and 1.60 for predicting no change"}}, "known_limit": "Against 12 measured cases on GaN and SiC, ten of this method's conduction edges were within about 0.8 eV, as often high as low. MgO's was about 3 eV too low, and that of an oxide of Al and Ti 1.5 eV too high. So a change in the barrier for electrons between insulators was no better than predicting none.", "caveats": ["By our own rule, a cell is partly crystallised if its cations' strongest Bragg peak is over half a perfect crystal's. Glassy ones have 0.15 to 0.4 of it, and some lie between.", "The hybrid's gaps of these glasses can miss those of real films by about 2 eV either way. Silica's is 9.9 eV against a measured 8.9 (Afanas'ev and Stesmans, 2000), and MgO's barriers on GaN are 2.3 eV for holes and 0.1 for electrons, against a measured 1.2 and 2.8 (Supardan and colleagues, 2019)."], "against_photoemission": "This very pair wasn't compared. In the check's Al₂O₃ on GaN, the insulator's conduction edge over the channel's valence edge is 0.13 eV above the median of 3 series of measurements (whose values span 0.8 eV), and the barrier for holes is within 0.1 eV of the median of 2 series of measurements (whose values span 0.8 eV). Nitrogen moves the valence edge, and this design may miss by another amount.", "quench_ps": 13.8, "partly_crystallised": false, "strongest_bragg_peak_of_the_cations": 0.296, "barriers_ev": {"electrons": 2.392, "holes": -0.621}, "r2scan_gap_at_one_k_point_ev": 0.22, "largest_force_left_ev_angstrom": 0.094, "structure_from_learned_potential": {"lattice_angstrom": [[9.567, 5.524, 0.0], [-9.567, 5.524, 0.0], [0.0, 0.0, 46.256]], "sites_fractional": [["Ga", 0.9999, 0.5044, 0.5994], ["Ga", 0.1667, 0.8407, 0.6071], ["Ga", 0.0001, 0.0059, 0.6053], ["Ga", 0.1679, 0.3353, 0.608], ["Ga", 0.3316, 0.6696, 0.6089], ["Ga", 0.3374, 0.1732, 0.6068], ["Ga", 0.497, 0.5039, 0.6059], ["Ga", 0.6647, 0.8396, 0.6044], ["Ga", 0.4981, 0.0049, 0.607], ["Ga", 0.6628, 0.3385, 0.6122], ["Ga", 0.8295, 0.6715, 0.6036], ["Ga", 0.8293, 0.1714, 0.6045], ["N", 0.1669, 0.6716, 0.5929], ["N", 0.3332, 0.004, 0.5926], ["N", 0.1676, 0.1716, 0.5925], ["N", 0.3282, 0.5033, 0.5931], ["N", 0.495, 0.8364, 0.5926], ["N", 0.504, 0.3397, 0.5926], ["N", 0.664, 0.6713, 0.5911], ["N", 0.8335, 0.006, 0.5914], ["N", 0.663, 0.1744, 0.5937], ["N", 0.8301, 0.5013, 0.594], ["N", 0.9985, 0.8372, 0.5919], ["N", 0.0017, 0.3372, 0.5932], ["Ga", 0.1693, 0.6694, 0.5499], ["Ga", 0.3338, 0.001, 0.5506], ["Ga", 0.1675, 0.1675, 0.5504], ["Ga", 0.3327, 0.5005, 0.5508], ["Ga", 0.4989, 0.8338, 0.5505], ["Ga", 0.5009, 0.3339, 0.5509], ["Ga", 0.6654, 0.6669, 0.5495], ["Ga", 0.8335, 0.0001, 0.5497], ["Ga", 0.665, 0.1679, 0.551], ["Ga", 0.8301, 0.4988, 0.55], ["Ga", 0.0006, 0.8343, 0.55], ["Ga", 0.001, 0.3322, 0.5497], ["N", 0.0, 0.5, 0.5366], ["N", 0.1667, 0.8333, 0.5366], ["N", 0.0, 0.0, 0.5366], ["N", 0.1667, 0.3333, 0.5366], ["N", 0.3333, 0.6667, 0.5366], ["N", 0.3333, 0.1667, 0.5366], ["N", 0.5, 0.5, 0.5366], ["N", 0.6667, 0.8333, 0.5366], ["N", 0.5, 0.0, 0.5366], ["N", 0.6667, 0.3333, 0.5366], ["N", 0.8333, 0.6667, 0.5366], ["N", 0.8333, 0.1667, 0.5366], ["Ga", 0.0, 0.5, 0.4943], ["Ga", 0.1667, 0.8333, 0.4943], ["Ga", 0.0, 0.0, 0.4943], ["Ga", 0.1667, 0.3333, 0.4943], ["Ga", 0.3333, 0.6667, 0.4943], ["Ga", 0.3333, 0.1667, 0.4943], ["Ga", 0.5, 0.5, 0.4943], ["Ga", 0.6667, 0.8333, 0.4943], ["Ga", 0.5, 0.0, 0.4943], ["Ga", 0.6667, 0.3333, 0.4943], ["Ga", 0.8333, 0.6667, 0.4943], ["Ga", 0.8333, 0.1667, 0.4943], ["N", 0.1667, 0.6667, 0.4804], ["N", 0.3333, 1.0, 0.4804], ["N", 0.1667, 0.1667, 0.4804], ["N", 0.3333, 0.5, 0.4804], ["N", 0.5, 0.8333, 0.4804], ["N", 0.5, 0.3333, 0.4804], ["N", 0.6667, 0.6667, 0.4804], ["N", 0.8333, 1.0, 0.4804], ["N", 0.6667, 0.1667, 0.4804], ["N", 0.8333, 0.5, 0.4804], ["N", 0.0, 0.8333, 0.4804], ["N", 1.0, 0.3333, 0.4804], ["Ga", 0.1667, 0.6667, 0.4381], ["Ga", 0.3333, 1.0, 0.4381], ["Ga", 0.1667, 0.1667, 0.4381], ["Ga", 0.3333, 0.5, 0.4381], ["Ga", 0.5, 0.8333, 0.4381], ["Ga", 0.5, 0.3333, 0.4381], ["Ga", 0.6667, 0.6667, 0.4381], ["Ga", 0.8333, 1.0, 0.4381], ["Ga", 0.6667, 0.1667, 0.4381], ["Ga", 0.8333, 0.5, 0.4381], ["Ga", 0.0, 0.8333, 0.4381], ["Ga", 1.0, 0.3333, 0.4381], ["N", 0.0, 0.5, 0.4243], ["N", 0.1667, 0.8333, 0.4243], ["N", 0.0, 0.0, 0.4243], ["N", 0.1667, 0.3333, 0.4243], ["N", 0.3333, 0.6667, 0.4243], ["N", 0.3333, 0.1667, 0.4243], ["N", 0.5, 0.5, 0.4243], ["N", 0.6667, 0.8333, 0.4243], ["N", 0.5, 0.0, 0.4243], ["N", 0.6667, 0.3333, 0.4243], ["N", 0.8333, 0.6667, 0.4243], ["N", 0.8333, 0.1667, 0.4243], ["Ga", 0.0, 0.5, 0.382], ["Ga", 0.1667, 0.8333, 0.382], ["Ga", 0.0, 0.0, 0.382], ["Ga", 0.1667, 0.3333, 0.382], ["Ga", 0.3333, 0.6667, 0.382], ["Ga", 0.3333, 0.1667, 0.382], ["Ga", 0.5, 0.5, 0.382], ["Ga", 0.6667, 0.8333, 0.382], ["Ga", 0.5, 0.0, 0.382], ["Ga", 0.6667, 0.3333, 0.382], ["Ga", 0.8333, 0.6667, 0.382], ["Ga", 0.8333, 0.1667, 0.382], ["N", 0.1667, 0.6667, 0.3681], ["N", 0.3333, 1.0, 0.3681], ["N", 0.1667, 0.1667, 0.3681], ["N", 0.3333, 0.5, 0.3681], ["N", 0.5, 0.8333, 0.3681], ["N", 0.5, 0.3333, 0.3681], ["N", 0.6667, 0.6667, 0.3681], ["N", 0.8333, 1.0, 0.3681], ["N", 0.6667, 0.1667, 0.3681], ["N", 0.8333, 0.5, 0.3681], ["N", 0.0, 0.8333, 0.3681], ["N", 1.0, 0.3333, 0.3681], ["H", 0.3333, 1.0, 0.3461], ["H", 0.1667, 0.1667, 0.3461], ["H", 0.3333, 0.5, 0.3461], ["H", 0.5, 0.8333, 0.3461], ["H", 0.6667, 0.6667, 0.3461], ["H", 0.6667, 0.1667, 0.3461], ["H", 0.8333, 0.5, 0.3461], ["H", 0.0, 0.8333, 0.3461], ["H", 1.0, 0.3333, 0.3461], ["Ga", 0.9963, 0.4935, 0.0009], ["Ga", 0.1659, 0.8284, 0.0015], ["Ga", 0.0037, 0.0001, 0.0011], ["Ga", 0.17, 0.3303, 0.001], ["Ga", 0.3369, 0.6675, 0.002], ["Ga", 0.334, 0.1631, 0.0015], ["Ga", 0.5055, 0.5003, 0.0012], ["Ga", 0.6712, 0.8372, 0.0003], ["Ga", 0.4988, 0.9993, 0.9985], ["Ga", 0.6642, 0.3308, 0.9991], ["Ga", 0.8361, 0.6614, 0.0002], ["Ga", 0.8301, 0.1702, 0.0044], ["N", 0.1658, 0.6602, 0.0143], ["N", 0.3304, 0.9956, 0.0147], ["N", 0.1686, 0.1655, 0.0147], ["N", 0.3367, 0.4992, 0.0135], ["N", 0.5044, 0.8347, 0.0137], ["N", 0.4997, 0.3324, 0.0142], ["N", 0.6711, 0.6694, 0.0133], ["N", 0.8356, 0.0024, 0.0144], ["N", 0.6612, 0.1656, 0.0149], ["N", 0.8311, 0.4951, 0.0147], ["N", 0.9999, 0.8306, 0.014], ["N", 0.005, 0.3331, 0.0143], ["Ga", 0.1663, 0.6657, 0.0566], ["Ga", 0.3333, 0.9993, 0.0565], ["Ga", 0.1671, 0.1664, 0.0567], ["Ga", 0.3339, 0.4999, 0.0564], ["Ga", 0.5012, 0.8346, 0.0562], ["Ga", 0.5004, 0.333, 0.0564], ["Ga", 0.6676, 0.6675, 0.0562], ["Ga", 0.8336, 0.9998, 0.0567], ["Ga", 0.6646, 0.1665, 0.0567], ["Ga", 0.8325, 0.499, 0.0565], ["Ga", 0.0001, 0.8329, 0.0564], ["Ga", 0.0014, 0.3341, 0.0568], ["N", 0.0, 0.5, 0.07], ["N", 0.1667, 0.8333, 0.07], ["N", 0.0, 0.0, 0.07], ["N", 0.1667, 0.3333, 0.07], ["N", 0.3333, 0.6667, 0.07], ["N", 0.3333, 0.1667, 0.07], ["N", 0.5, 0.5, 0.07], ["N", 0.6667, 0.8333, 0.07], ["N", 0.5, 0.0, 0.07], ["N", 0.6667, 0.3333, 0.07], ["N", 0.8333, 0.6667, 0.07], ["N", 0.8333, 0.1667, 0.07], ["Ga", 0.0, 0.5, 0.1123], ["Ga", 0.1667, 0.8333, 0.1123], ["Ga", 0.0, 0.0, 0.1123], ["Ga", 0.1667, 0.3333, 0.1123], ["Ga", 0.3333, 0.6667, 0.1123], ["Ga", 0.3333, 0.1667, 0.1123], ["Ga", 0.5, 0.5, 0.1123], ["Ga", 0.6667, 0.8333, 0.1123], ["Ga", 0.5, 0.0, 0.1123], ["Ga", 0.6667, 0.3333, 0.1123], ["Ga", 0.8333, 0.6667, 0.1123], ["Ga", 0.8333, 0.1667, 0.1123], ["N", 0.1667, 0.6667, 0.1261], ["N", 0.3333, 1.0, 0.1261], ["N", 0.1667, 0.1667, 0.1261], ["N", 0.3333, 0.5, 0.1261], ["N", 0.5, 0.8333, 0.1261], ["N", 0.5, 0.3333, 0.1261], ["N", 0.6667, 0.6667, 0.1261], ["N", 0.8333, 1.0, 0.1261], ["N", 0.6667, 0.1667, 0.1261], ["N", 0.8333, 0.5, 0.1261], ["N", 0.0, 0.8333, 0.1261], ["N", 1.0, 0.3333, 0.1261], ["Ga", 0.1667, 0.6667, 0.1684], ["Ga", 0.3333, 1.0, 0.1684], ["Ga", 0.1667, 0.1667, 0.1684], ["Ga", 0.3333, 0.5, 0.1684], ["Ga", 0.5, 0.8333, 0.1684], ["Ga", 0.5, 0.3333, 0.1684], ["Ga", 0.6667, 0.6667, 0.1684], ["Ga", 0.8333, 1.0, 0.1684], ["Ga", 0.6667, 0.1667, 0.1684], ["Ga", 0.8333, 0.5, 0.1684], ["Ga", 0.0, 0.8333, 0.1684], ["Ga", 1.0, 0.3333, 0.1684], ["N", 0.0, 0.5, 0.1823], ["N", 0.1667, 0.8333, 0.1823], ["N", 0.0, 0.0, 0.1823], ["N", 0.1667, 0.3333, 0.1823], ["N", 0.3333, 0.6667, 0.1823], ["N", 0.3333, 0.1667, 0.1823], ["N", 0.5, 0.5, 0.1823], ["N", 0.6667, 0.8333, 0.1823], ["N", 0.5, 0.0, 0.1823], ["N", 0.6667, 0.3333, 0.1823], ["N", 0.8333, 0.6667, 0.1823], ["N", 0.8333, 0.1667, 0.1823], ["Ga", 0.0, 0.5, 0.2246], ["Ga", 0.1667, 0.8333, 0.2246], ["Ga", 0.0, 0.0, 0.2246], ["Ga", 0.1667, 0.3333, 0.2246], ["Ga", 0.3333, 0.6667, 0.2246], ["Ga", 0.3333, 0.1667, 0.2246], ["Ga", 0.5, 0.5, 0.2246], ["Ga", 0.6667, 0.8333, 0.2246], ["Ga", 0.5, 0.0, 0.2246], ["Ga", 0.6667, 0.3333, 0.2246], ["Ga", 0.8333, 0.6667, 0.2246], ["Ga", 0.8333, 0.1667, 0.2246], ["N", 0.1667, 0.6667, 0.2384], ["N", 0.3333, 1.0, 0.2384], ["N", 0.1667, 0.1667, 0.2384], ["N", 0.3333, 0.5, 0.2384], ["N", 0.5, 0.8333, 0.2384], ["N", 0.5, 0.3333, 0.2384], ["N", 0.6667, 0.6667, 0.2384], ["N", 0.8333, 1.0, 0.2384], ["N", 0.6667, 0.1667, 0.2384], ["N", 0.8333, 0.5, 0.2384], ["N", 0.0, 0.8333, 0.2384], ["N", 1.0, 0.3333, 0.2384], ["H", 0.3333, 1.0, 0.2605], ["H", 0.1667, 0.1667, 0.2605], ["H", 0.3333, 0.5, 0.2605], ["H", 0.5, 0.8333, 0.2605], ["H", 0.6667, 0.6667, 0.2605], ["H", 0.6667, 0.1667, 0.2605], ["H", 0.8333, 0.5, 0.2605], ["H", 0.0, 0.8333, 0.2605], ["H", 1.0, 0.3333, 0.2605], ["O", 0.6314, 0.6897, 0.6947], ["Al", 0.5382, 0.3478, 0.7646], ["O", 0.3693, 0.8013, 0.8126], ["N", 0.2554, 0.5819, 0.857], ["Al", 0.6651, 0.4974, 0.9443], ["N", 0.6268, 0.9659, 0.8909], ["O", 0.7761, 0.8533, 0.7391], ["O", 0.0738, 0.6651, 0.8078], ["O", 0.5071, 0.0878, 0.7048], ["O", 0.1977, 0.494, 0.7144], ["O", 0.8117, 0.6705, 0.7817], ["Al", 0.6932, 0.8666, 0.7076], ["O", 0.2108, 0.332, 0.9603], ["Lu", 0.3286, 0.1639, 0.8716], ["Al", 0.5793, 0.536, 0.7172], ["O", 0.1912, 0.1508, 0.9076], ["Al", 0.4869, 0.9839, 0.8233], ["Al", 0.656, 0.6806, 0.6565], ["N", 0.4946, 0.1164, 0.8], ["O", 0.5593, 0.3851, 0.8021], ["O", 0.9487, 0.7715, 0.6917], ["Al", 0.835, 0.0147, 0.6566], ["Al", 0.5008, 0.84, 0.66], ["Al", 0.4905, 0.3553, 0.6622], ["O", 0.7207, 0.8705, 0.9582], ["O", 0.0971, 0.261, 0.8096], ["Lu", 0.3142, 0.4961, 0.6749], ["N", 0.1505, 0.8369, 0.6474], ["Lu", 0.9092, 0.5298, 0.7797], ["O", 0.3302, 0.1598, 0.9607], ["O", 0.6457, 0.0101, 0.7444], ["O", 0.0003, 0.3773, 0.753], ["O", 0.741, 0.5503, 0.717], ["N", 0.4837, 0.1654, 0.9045], ["Al", 0.5396, 0.4458, 0.836], ["Al", 0.4817, 0.1553, 0.944], ["N", 0.6602, 0.3505, 0.6545], ["O", 0.1529, 0.7784, 0.9616], ["N", 0.6666, 0.8472, 0.6459], ["Lu", 0.779, 0.2348, 0.7518], ["O", 0.5738, 0.7651, 0.7783], ["Al", 0.3953, 0.7396, 0.778], ["O", 0.8316, 0.8145, 0.9108], ["N", 0.0018, 0.0117, 0.9596], ["N", 0.6512, 0.3275, 0.9573], ["O", 0.1323, 0.9842, 0.7983], ["Al", 0.8614, 0.0576, 0.95], ["O", 0.1356, 0.9059, 0.7423], ["O", 0.8411, 0.3376, 0.706], ["O", 0.0422, 0.5508, 0.677], ["Al", 0.3466, 0.5011, 0.9484], ["O", 0.5252, 0.8461, 0.6986], ["Lu", 0.9894, 0.0105, 0.8859], ["Al", 0.2099, 0.6902, 0.8314], ["Al", 0.7381, 0.6735, 0.8865], ["N", 0.8152, 0.3266, 0.8049], ["Al", 0.6365, 0.2792, 0.8139], ["N", 0.9971, 0.0081, 0.6476], ["Lu", 0.9118, 0.7551, 0.7359], ["O", 0.5152, 0.5136, 0.9592], ["N", 0.3525, 0.8412, 0.753], ["O", 0.1546, 0.7641, 0.8581], ["Lu", 0.2678, 0.4453, 0.8217], ["Al", 0.1689, 0.1616, 0.6606], ["O", 0.682, 0.5044, 0.905], ["N", 0.5035, 0.5173, 0.6463], ["O", 0.8391, 0.7737, 0.8566], ["Al", 0.301, 0.2469, 0.7222], ["O", 0.8024, 0.03, 0.6926], ["O", 0.3503, 0.6649, 0.9611], ["Lu", 0.3262, 0.0201, 0.6767], ["Al", 0.9988, 0.6361, 0.9443], ["Lu", 0.873, 0.1788, 0.8193], ["Al", 0.6348, 0.6344, 0.785], ["Al", 0.4729, 0.9933, 0.8909], ["O", 0.285, 0.5513, 0.7788], ["N", 0.3306, 0.684, 0.6506], ["N", 0.3505, 0.8147, 0.9084], ["O", 0.5739, 0.6091, 0.8215], ["O", 0.2645, 0.8185, 0.6977], ["N", 0.8747, 0.0811, 0.8597], ["Lu", 0.5369, 0.7881, 0.9184], ["Al", 0.1805, 0.4312, 0.7505], ["O", 0.6957, 0.3601, 0.757], ["O", 0.5764, 0.6785, 0.8815], ["N", 0.4672, 0.989, 0.9589], ["N", 0.4282, 0.3914, 0.6992], ["O", 0.6493, 0.9895, 0.8215], ["Lu", 0.0771, 0.1182, 0.7781], ["Al", 0.7999, 0.1332, 0.8909], ["O", 0.8637, 0.0609, 0.781], ["O", 0.9121, 0.1154, 0.9161], ["O", 0.1991, 0.1164, 0.6962], ["O", 0.4992, 0.9955, 0.6486], ["Al", 0.1877, 0.7107, 0.6667], ["N", 0.7897, 0.288, 0.9036], ["Al", 0.0205, 0.476, 0.7154], ["O", 0.1702, 0.3197, 0.6496], ["Al", 0.9916, 0.8414, 0.6579], ["O", 0.8247, 0.1821, 0.964], ["O", 0.8253, 0.1603, 0.644], ["O", 0.6207, 0.351, 0.8527], ["Al", 0.6527, 0.3227, 0.8905], ["O", 0.9571, 0.4721, 0.9607], ["O", 0.423, 0.0112, 0.8561], ["Al", 0.7137, 0.9252, 0.7654], ["Al", 0.3202, 0.8219, 0.9464], ["Lu", 0.6945, 0.1863, 0.6764], ["O", 0.3835, 0.2053, 0.7507], ["Lu", 0.0336, 0.8268, 0.8316], ["Al", 0.3852, 0.5372, 0.8761], ["Lu", 0.8399, 0.5367, 0.681], ["N", 0.8394, 0.6559, 0.958], ["O", 0.1953, 0.2798, 0.747], ["O", 0.8207, 0.6895, 0.6447], ["Al", 0.8126, 0.3164, 0.9425], ["Al", 0.1814, 0.1605, 0.9446], ["Al", 0.4813, 0.9378, 0.7244], ["Lu", 0.3105, 0.0087, 0.7738], ["N", 0.3402, 0.1876, 0.6473], ["Al", 0.1941, 0.6894, 0.8875], ["O", 0.541, 0.5122, 0.7556], ["Al", 0.8619, 0.827, 0.9475], ["Al", 0.1839, 0.7778, 0.7327], ["N", 0.0167, 0.618, 0.7367], ["Lu", 0.6869, 0.876, 0.8519], ["O", 0.0512, 0.6306, 0.9103], ["O", 0.1339, 0.008, 0.8576], ["O", 0.3625, 0.5432, 0.9131], ["N", 0.3759, 0.3867, 0.8555]]}, "structure_after_r2scan": {"lattice_angstrom": [[9.567, 5.524, 0.0], [-9.567, 5.524, 0.0], [0.0, 0.0, 46.256]], "sites_fractional": [["Ga", 0.0007, 0.5032, 0.6005], ["Ga", 0.1666, 0.8386, 0.6071], ["Ga", 0.0004, 0.0039, 0.6054], ["Ga", 0.1683, 0.3331, 0.6081], ["Ga", 0.3324, 0.668, 0.6087], ["Ga", 0.338, 0.1715, 0.6069], ["Ga", 0.4977, 0.5021, 0.6062], ["Ga", 0.6653, 0.837, 0.6046], ["Ga", 0.4986, 0.0029, 0.6071], ["Ga", 0.6625, 0.3364, 0.6124], ["Ga", 0.8292, 0.6697, 0.6039], ["Ga", 0.8294, 0.1689, 0.6049], ["N", 0.1673, 0.6698, 0.5927], ["N", 0.3339, 0.0022, 0.5925], ["N", 0.1678, 0.1698, 0.5923], ["N", 0.3285, 0.5011, 0.5931], ["N", 0.4964, 0.8353, 0.5925], ["N", 0.5042, 0.3381, 0.5925], ["N", 0.6644, 0.6696, 0.591], ["N", 0.8337, 0.0041, 0.5913], ["N", 0.6637, 0.1725, 0.5936], ["N", 0.8311, 0.5002, 0.594], ["N", 0.9983, 0.8354, 0.5918], ["N", 0.0018, 0.3358, 0.5934], ["Ga", 0.169, 0.6689, 0.5502], ["Ga", 0.3339, 0.0009, 0.5508], ["Ga", 0.1676, 0.1674, 0.5506], ["Ga", 0.3327, 0.5002, 0.5511], ["Ga", 0.4991, 0.8338, 0.5507], ["Ga", 0.501, 0.3338, 0.5511], ["Ga", 0.6655, 0.6667, 0.5497], ["Ga", 0.8335, 0.9999, 0.5499], ["Ga", 0.6649, 0.1677, 0.5513], ["Ga", 0.8303, 0.4987, 0.5505], ["Ga", 0.0004, 0.8342, 0.5502], ["Ga", 0.0011, 0.3323, 0.5502], ["N", 0.0, 0.5, 0.5366], ["N", 0.1667, 0.8333, 0.5366], ["N", 0.0, 0.0, 0.5366], ["N", 0.1667, 0.3333, 0.5366], ["N", 0.3333, 0.6667, 0.5366], ["N", 0.3333, 0.1667, 0.5366], ["N", 0.5, 0.5, 0.5366], ["N", 0.6667, 0.8333, 0.5366], ["N", 0.5, 0.0, 0.5366], ["N", 0.6667, 0.3333, 0.5366], ["N", 0.8333, 0.6667, 0.5366], ["N", 0.8333, 0.1667, 0.5366], ["Ga", 0.0, 0.5, 0.4943], ["Ga", 0.1667, 0.8333, 0.4943], ["Ga", 0.0, 0.0, 0.4943], ["Ga", 0.1667, 0.3333, 0.4943], ["Ga", 0.3333, 0.6667, 0.4943], ["Ga", 0.3333, 0.1667, 0.4943], ["Ga", 0.5, 0.5, 0.4943], ["Ga", 0.6667, 0.8333, 0.4943], ["Ga", 0.5, 0.0, 0.4943], ["Ga", 0.6667, 0.3333, 0.4943], ["Ga", 0.8333, 0.6667, 0.4943], ["Ga", 0.8333, 0.1667, 0.4943], ["N", 0.1667, 0.6667, 0.4804], ["N", 0.3333, 1.0, 0.4804], ["N", 0.1667, 0.1667, 0.4804], ["N", 0.3333, 0.5, 0.4804], ["N", 0.5, 0.8333, 0.4804], ["N", 0.5, 0.3333, 0.4804], ["N", 0.6667, 0.6667, 0.4804], ["N", 0.8333, 1.0, 0.4804], ["N", 0.6667, 0.1667, 0.4804], ["N", 0.8333, 0.5, 0.4804], ["N", 0.0, 0.8333, 0.4804], ["N", 1.0, 0.3333, 0.4804], ["Ga", 0.1667, 0.6667, 0.4381], ["Ga", 0.3333, 1.0, 0.4381], ["Ga", 0.1667, 0.1667, 0.4381], ["Ga", 0.3333, 0.5, 0.4381], ["Ga", 0.5, 0.8333, 0.4381], ["Ga", 0.5, 0.3333, 0.4381], ["Ga", 0.6667, 0.6667, 0.4381], ["Ga", 0.8333, 1.0, 0.4381], ["Ga", 0.6667, 0.1667, 0.4381], ["Ga", 0.8333, 0.5, 0.4381], ["Ga", 0.0, 0.8333, 0.4381], ["Ga", 1.0, 0.3333, 0.4381], ["N", 0.0, 0.5, 0.4243], ["N", 0.1667, 0.8333, 0.4243], ["N", 0.0, 0.0, 0.4243], ["N", 0.1667, 0.3333, 0.4243], ["N", 0.3333, 0.6667, 0.4243], ["N", 0.3333, 0.1667, 0.4243], ["N", 0.5, 0.5, 0.4243], ["N", 0.6667, 0.8333, 0.4243], ["N", 0.5, 0.0, 0.4243], ["N", 0.6667, 0.3333, 0.4243], ["N", 0.8333, 0.6667, 0.4243], ["N", 0.8333, 0.1667, 0.4243], ["Ga", 0.0, 0.5, 0.382], ["Ga", 0.1667, 0.8333, 0.382], ["Ga", 0.0, 0.0, 0.382], ["Ga", 0.1667, 0.3333, 0.382], ["Ga", 0.3333, 0.6667, 0.382], ["Ga", 0.3333, 0.1667, 0.382], ["Ga", 0.5, 0.5, 0.382], ["Ga", 0.6667, 0.8333, 0.382], ["Ga", 0.5, 0.0, 0.382], ["Ga", 0.6667, 0.3333, 0.382], ["Ga", 0.8333, 0.6667, 0.382], ["Ga", 0.8333, 0.1667, 0.382], ["N", 0.1667, 0.6667, 0.3681], ["N", 0.3333, 1.0, 0.3681], ["N", 0.1667, 0.1667, 0.3681], ["N", 0.3333, 0.5, 0.3681], ["N", 0.5, 0.8333, 0.3681], ["N", 0.5, 0.3333, 0.3681], ["N", 0.6667, 0.6667, 0.3681], ["N", 0.8333, 1.0, 0.3681], ["N", 0.6667, 0.1667, 0.3681], ["N", 0.8333, 0.5, 0.3681], ["N", 0.0, 0.8333, 0.3681], ["N", 1.0, 0.3333, 0.3681], ["H", 0.3333, 1.0, 0.3461], ["H", 0.1667, 0.1667, 0.3461], ["H", 0.3333, 0.5, 0.3461], ["H", 0.5, 0.8333, 0.3461], ["H", 0.6667, 0.6667, 0.3461], ["H", 0.6667, 0.1667, 0.3461], ["H", 0.8333, 0.5, 0.3461], ["H", 0.0, 0.8333, 0.3461], ["H", 1.0, 0.3333, 0.3461], ["Ga", 0.9964, 0.4923, 0.0004], ["Ga", 0.1663, 0.8275, 0.0008], ["Ga", 0.0039, 0.9988, 0.0007], ["Ga", 0.1701, 0.3289, 0.0006], ["Ga", 0.3368, 0.6658, 0.0014], ["Ga", 0.3341, 0.162, 0.001], ["Ga", 0.5054, 0.4988, 0.0007], ["Ga", 0.6715, 0.8355, 0.9997], ["Ga", 0.4978, 0.9971, 0.9981], ["Ga", 0.6643, 0.329, 0.9986], ["Ga", 0.8362, 0.6593, 0.9997], ["Ga", 0.83, 0.1684, 0.0039], ["N", 0.166, 0.6593, 0.0141], ["N", 0.3297, 0.9945, 0.0147], ["N", 0.1688, 0.1644, 0.0146], ["N", 0.3368, 0.4977, 0.0136], ["N", 0.5047, 0.8329, 0.0135], ["N", 0.4999, 0.3313, 0.0141], ["N", 0.6711, 0.6678, 0.0131], ["N", 0.8356, 0.0009, 0.0144], ["N", 0.6613, 0.164, 0.0148], ["N", 0.8315, 0.4937, 0.0146], ["N", 0.0002, 0.8291, 0.0139], ["N", 0.0051, 0.3318, 0.0141], ["Ga", 0.1663, 0.6657, 0.0563], ["Ga", 0.333, 0.9992, 0.0562], ["Ga", 0.1672, 0.1663, 0.0565], ["Ga", 0.334, 0.4997, 0.0562], ["Ga", 0.5014, 0.8345, 0.0558], ["Ga", 0.5004, 0.333, 0.0561], ["Ga", 0.6676, 0.6673, 0.0558], ["Ga", 0.8335, 0.9996, 0.0565], ["Ga", 0.6645, 0.1664, 0.0564], ["Ga", 0.8325, 0.4989, 0.0563], ["Ga", 0.0001, 0.8326, 0.0561], ["Ga", 0.0015, 0.3341, 0.0565], ["N", 0.0, 0.5, 0.07], ["N", 0.1667, 0.8333, 0.07], ["N", 0.0, 0.0, 0.07], ["N", 0.1667, 0.3333, 0.07], ["N", 0.3333, 0.6667, 0.07], ["N", 0.3333, 0.1667, 0.07], ["N", 0.5, 0.5, 0.07], ["N", 0.6667, 0.8333, 0.07], ["N", 0.5, 0.0, 0.07], ["N", 0.6667, 0.3333, 0.07], ["N", 0.8333, 0.6667, 0.07], ["N", 0.8333, 0.1667, 0.07], ["Ga", 0.0, 0.5, 0.1123], ["Ga", 0.1667, 0.8333, 0.1123], ["Ga", 0.0, 0.0, 0.1123], ["Ga", 0.1667, 0.3333, 0.1123], ["Ga", 0.3333, 0.6667, 0.1123], ["Ga", 0.3333, 0.1667, 0.1123], ["Ga", 0.5, 0.5, 0.1123], ["Ga", 0.6667, 0.8333, 0.1123], ["Ga", 0.5, 0.0, 0.1123], ["Ga", 0.6667, 0.3333, 0.1123], ["Ga", 0.8333, 0.6667, 0.1123], ["Ga", 0.8333, 0.1667, 0.1123], ["N", 0.1667, 0.6667, 0.1261], ["N", 0.3333, 1.0, 0.1261], ["N", 0.1667, 0.1667, 0.1261], ["N", 0.3333, 0.5, 0.1261], ["N", 0.5, 0.8333, 0.1261], ["N", 0.5, 0.3333, 0.1261], ["N", 0.6667, 0.6667, 0.1261], ["N", 0.8333, 1.0, 0.1261], ["N", 0.6667, 0.1667, 0.1261], ["N", 0.8333, 0.5, 0.1261], ["N", 0.0, 0.8333, 0.1261], ["N", 1.0, 0.3333, 0.1261], ["Ga", 0.1667, 0.6667, 0.1684], ["Ga", 0.3333, 1.0, 0.1684], ["Ga", 0.1667, 0.1667, 0.1684], ["Ga", 0.3333, 0.5, 0.1684], ["Ga", 0.5, 0.8333, 0.1684], ["Ga", 0.5, 0.3333, 0.1684], ["Ga", 0.6667, 0.6667, 0.1684], ["Ga", 0.8333, 1.0, 0.1684], ["Ga", 0.6667, 0.1667, 0.1684], ["Ga", 0.8333, 0.5, 0.1684], ["Ga", 0.0, 0.8333, 0.1684], ["Ga", 1.0, 0.3333, 0.1684], ["N", 0.0, 0.5, 0.1823], ["N", 0.1667, 0.8333, 0.1823], ["N", 0.0, 0.0, 0.1823], ["N", 0.1667, 0.3333, 0.1823], ["N", 0.3333, 0.6667, 0.1823], ["N", 0.3333, 0.1667, 0.1823], ["N", 0.5, 0.5, 0.1823], ["N", 0.6667, 0.8333, 0.1823], ["N", 0.5, 0.0, 0.1823], ["N", 0.6667, 0.3333, 0.1823], ["N", 0.8333, 0.6667, 0.1823], ["N", 0.8333, 0.1667, 0.1823], ["Ga", 0.0, 0.5, 0.2246], ["Ga", 0.1667, 0.8333, 0.2246], ["Ga", 0.0, 0.0, 0.2246], ["Ga", 0.1667, 0.3333, 0.2246], ["Ga", 0.3333, 0.6667, 0.2246], ["Ga", 0.3333, 0.1667, 0.2246], ["Ga", 0.5, 0.5, 0.2246], ["Ga", 0.6667, 0.8333, 0.2246], ["Ga", 0.5, 0.0, 0.2246], ["Ga", 0.6667, 0.3333, 0.2246], ["Ga", 0.8333, 0.6667, 0.2246], ["Ga", 0.8333, 0.1667, 0.2246], ["N", 0.1667, 0.6667, 0.2384], ["N", 0.3333, 1.0, 0.2384], ["N", 0.1667, 0.1667, 0.2384], ["N", 0.3333, 0.5, 0.2384], ["N", 0.5, 0.8333, 0.2384], ["N", 0.5, 0.3333, 0.2384], ["N", 0.6667, 0.6667, 0.2384], ["N", 0.8333, 1.0, 0.2384], ["N", 0.6667, 0.1667, 0.2384], ["N", 0.8333, 0.5, 0.2384], ["N", 0.0, 0.8333, 0.2384], ["N", 1.0, 0.3333, 0.2384], ["H", 0.3333, 1.0, 0.2605], ["H", 0.1667, 0.1667, 0.2605], ["H", 0.3333, 0.5, 0.2605], ["H", 0.5, 0.8333, 0.2605], ["H", 0.6667, 0.6667, 0.2605], ["H", 0.6667, 0.1667, 0.2605], ["H", 0.8333, 0.5, 0.2605], ["H", 0.0, 0.8333, 0.2605], ["H", 1.0, 0.3333, 0.2605], ["O", 0.6246, 0.6848, 0.6954], ["Al", 0.537, 0.3373, 0.7646], ["O", 0.3682, 0.7956, 0.8118], ["N", 0.2577, 0.5768, 0.8565], ["Al", 0.6642, 0.4926, 0.9437], ["N", 0.6305, 0.9627, 0.8917], ["O", 0.7766, 0.8477, 0.7395], ["O", 0.0733, 0.658, 0.8072], ["O", 0.5061, 0.082, 0.7049], ["O", 0.1974, 0.4884, 0.7142], ["O", 0.8059, 0.6618, 0.7821], ["Al", 0.6909, 0.8638, 0.7088], ["O", 0.2101, 0.3289, 0.9602], ["Lu", 0.3292, 0.1555, 0.8711], ["Al", 0.5756, 0.5298, 0.7175], ["O", 0.1928, 0.1455, 0.9075], ["Al", 0.4901, 0.9772, 0.8223], ["Al", 0.6555, 0.6769, 0.6576], ["N", 0.4969, 0.1093, 0.7989], ["O", 0.5621, 0.3765, 0.802], ["O", 0.9462, 0.7691, 0.6918], ["Al", 0.8353, 0.0104, 0.6571], ["Al", 0.5011, 0.8373, 0.6599], ["Al", 0.4907, 0.3516, 0.6623], ["O", 0.7217, 0.8663, 0.9581], ["O", 0.1045, 0.2606, 0.8079], ["Lu", 0.3143, 0.4936, 0.6752], ["N", 0.148, 0.831, 0.6471], ["Lu", 0.9071, 0.5211, 0.7794], ["O", 0.3302, 0.1585, 0.9606], ["O", 0.6456, 0.9985, 0.7438], ["O", 0.9987, 0.3707, 0.7522], ["O", 0.7379, 0.5478, 0.7165], ["N", 0.4858, 0.1604, 0.9042], ["Al", 0.5363, 0.4338, 0.8357], ["Al", 0.4809, 0.1511, 0.9435], ["N", 0.6605, 0.3467, 0.6542], ["O", 0.1518, 0.7757, 0.9612], ["N", 0.6668, 0.8434, 0.6458], ["Lu", 0.7766, 0.2251, 0.753], ["O", 0.5711, 0.7559, 0.7775], ["Al", 0.3941, 0.7325, 0.7775], ["O", 0.8344, 0.8098, 0.9103], ["N", 0.0024, 0.0086, 0.9594], ["N", 0.6513, 0.3236, 0.9571], ["O", 0.1296, 0.9754, 0.7982], ["Al", 0.8612, 0.0537, 0.9494], ["O", 0.1358, 0.8994, 0.7417], ["O", 0.8415, 0.3327, 0.7053], ["O", 0.0435, 0.5436, 0.6757], ["Al", 0.3458, 0.4977, 0.9479], ["O", 0.5244, 0.8437, 0.698], ["Lu", 0.9923, 0.008, 0.8853], ["Al", 0.2101, 0.6839, 0.8308], ["Al", 0.7372, 0.6681, 0.8861], ["N", 0.8148, 0.3164, 0.8041], ["Al", 0.6378, 0.2703, 0.8139], ["N", 0.9979, 0.0051, 0.6473], ["Lu", 0.9112, 0.7499, 0.7363], ["O", 0.5147, 0.5099, 0.959], ["N", 0.3499, 0.832, 0.7522], ["O", 0.1555, 0.7574, 0.8577], ["Lu", 0.2777, 0.4449, 0.821], ["Al", 0.1697, 0.1583, 0.6607], ["O", 0.6836, 0.5007, 0.9049], ["N", 0.5047, 0.5142, 0.6463], ["O", 0.833, 0.7632, 0.8555], ["Al", 0.3003, 0.2416, 0.7221], ["O", 0.802, 0.0242, 0.6928], ["O", 0.3495, 0.6598, 0.9609], ["Lu", 0.3245, 0.0154, 0.6774], ["Al", 0.9993, 0.6318, 0.9436], ["Lu", 0.8812, 0.1759, 0.819], ["Al", 0.6272, 0.6228, 0.7846], ["Al", 0.4763, 0.9892, 0.8906], ["O", 0.2842, 0.5449, 0.7781], ["N", 0.3315, 0.6814, 0.6498], ["N", 0.3521, 0.8108, 0.9077], ["O", 0.5491, 0.5871, 0.8198], ["O", 0.2623, 0.8124, 0.6971], ["N", 0.8757, 0.0764, 0.8597], ["Lu", 0.5366, 0.7832, 0.9177], ["Al", 0.1784, 0.424, 0.7504], ["O", 0.6947, 0.353, 0.7557], ["O", 0.5754, 0.6717, 0.8815], ["N", 0.4637, 0.9848, 0.9588], ["N", 0.4267, 0.3851, 0.6987], ["O", 0.6513, 0.9791, 0.8201], ["Lu", 0.0783, 0.1109, 0.7772], ["Al", 0.8033, 0.1307, 0.8907], ["O", 0.8655, 0.0557, 0.7805], ["O", 0.916, 0.1136, 0.916], ["O", 0.199, 0.1124, 0.696], ["O", 0.4989, 0.9921, 0.6482], ["Al", 0.187, 0.7054, 0.6663], ["N", 0.7916, 0.2845, 0.9034], ["Al", 0.0194, 0.4681, 0.7153], ["O", 0.1725, 0.3169, 0.6492], ["Al", 0.9904, 0.8371, 0.6582], ["O", 0.8237, 0.1772, 0.9639], ["O", 0.8237, 0.1544, 0.644], ["O", 0.6221, 0.3439, 0.8525], ["Al", 0.6539, 0.3164, 0.8899], ["O", 0.9563, 0.4684, 0.9605], ["O", 0.4317, 0.0075, 0.8555], ["Al", 0.7134, 0.9172, 0.7661], ["Al", 0.3184, 0.8195, 0.9453], ["Lu", 0.6938, 0.1819, 0.6769], ["O", 0.3796, 0.1967, 0.7508], ["Lu", 0.0311, 0.8174, 0.831], ["Al", 0.3834, 0.5281, 0.8759], ["Lu", 0.842, 0.5317, 0.6821], ["N", 0.8396, 0.6517, 0.9577], ["O", 0.192, 0.2731, 0.7459], ["O", 0.8199, 0.6867, 0.6446], ["Al", 0.8125, 0.3118, 0.9419], ["Al", 0.1809, 0.1578, 0.9441], ["Al", 0.4806, 0.9319, 0.7244], ["Lu", 0.3079, 0.9984, 0.774], ["N", 0.34, 0.1835, 0.647], ["Al", 0.1968, 0.6813, 0.8866], ["O", 0.5359, 0.5005, 0.7555], ["Al", 0.8632, 0.8234, 0.9468], ["Al", 0.1814, 0.7695, 0.7321], ["N", 0.0123, 0.6106, 0.7352], ["Lu", 0.6887, 0.8746, 0.8525], ["O", 0.055, 0.6256, 0.9102], ["O", 0.1335, 0.9982, 0.8575], ["O", 0.3598, 0.5373, 0.9127], ["N", 0.3752, 0.376, 0.8563]]}, "definitions": "The barrier for holes is the channel's valence edge less the insulator's, and that for electrons is the insulator's conduction edge less the channel's. By our own rule, the glass's valence edge passes over one filled level for every 20 anions, which in oxides usually puts it 0.2 to 0.7 eV under the highest, and with nitrogen can put it further. Its conduction edge passes over up to as many empty levels that are spread over fewer than ten atoms.", "run_times": ["r²SCAN and HSE06 on the channel's crystal (4 atoms): 11 s on 16 vCPUs (Intel Xeon).", "melt, quench and vibrations of the glass with PET-MAD, 6 runs (122 atoms): 2,186 to 2,506 s each on 4 vCPUs (AMD EPYC).", "r²SCAN relaxation of the glass in the DFT code, 6 runs (122 atoms): 172 to 627 s each on 16 vCPUs (AMD EPYC, Intel Xeon).", "levels of the glass in the DFT code, once with HSE06 and twice with dielectric-dependent PBE0, 6 runs (122 atoms): 349 to 1,101 s each on 16 vCPUs (AMD EPYC, Intel Xeon).", "melt and quench of the insulator on the channel with PET-MAD, 10 runs (298 atoms): 1,158 to 2,113 s each on 16 vCPUs (AMD EPYC).", "r²SCAN relaxation of the stack in the DFT code, 10 runs (388 atoms): 337 to 1,440 s each on 16 vCPUs (AMD EPYC, Intel Xeon)."]}